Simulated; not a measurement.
{"formula": "Hf2Ag", "space_group": "I4/mmm", "property": "phonon spectrum", "method": {"name": "harmonic phonons by finite displacements in r²SCAN", "program": "The DFT code for the forces and phonopy 4.13 for the interpolation, with our own scripts for the force constants and sums", "known_error": "In our tests on crystals that r²SCAN makes metals without moments, the entropy at 298 K was typically 2% from the measured one and at worst 13% too low (13 crystals), the highest optical frequency at Γ, without any longitudinal shift, typically 4% and at worst 14% (14), and the zone's boundary wasn't tested."}, "notes": ["The force constants are from frozen waves at 13 distinct wavevectors, on a superlattice that is at least 12 Å across.", "The electrons are smeared by 0.15 eV, which weakens any anomaly that comes from the Fermi surface.", "The sums over the modes are given whether or not the crystal survives to each temperature, and leave out anharmonicity, thermal expansion and the electrons' part.", "The k-points can move a metal's low modes far: in our tests a denser mesh raised one by half in one metal, and made a large imaginary one real in another.", "An instability that the Fermi surface causes between the calculated wavevectors could be missed, as could a weak one to a uniform strain.", "The Debye temperature is that of a Debye spectrum with the same mean frequency, and can lie far from the usual one, which rests on the sound waves.", "The dispersion's lines are in the reciprocal axes of the conventional cell, and run from Γ up to the wave that doubles the primitive cell. A point with * is interpolated, which is least sure for the lowest branches, and can make a real mode imaginary.", "Wavevectors q are in the reciprocal axes of the conventional cell.", "The values leave out spin–orbit coupling."], "values": {"has_imaginary_modes": false, "highest_frequency_cm-1": 166, "optical_frequencies_at_gamma_cm-1": [106, 106, 115, 134, 134, 162], "frequencies_at_zone_boundary_cm-1": {"q = (1/2, 0, 1/2)": [55, 92, 95, 97, 99, 104, 132, 162, 165], "q = (0, 0, 1)": [58, 58, 81, 82, 82, 90, 138, 138, 160], "q = (1/2, 1/2, 0)": [92, 93, 96, 123, 132, 136, 137, 158, 164]}, "dispersion_cm-1": {"(ζ, 0, 0)": {"ζ = 0": [0, 0, 0, 106, 106, 115, 134, 134, 162], "ζ = 1/4*": [53, 59, 86, 91, 106, 106, 123, 159, 159], "ζ = 1/2": [70, 71, 95, 97, 99, 117, 128, 163, 164], "ζ = 3/4*": [38, 53, 71, 86, 113, 128, 130, 152, 155], "ζ = 1": [58, 58, 81, 82, 82, 90, 138, 138, 160]}, "(ζ, ζ, 0)": {"ζ = 0": [0, 0, 0, 106, 106, 115, 134, 134, 162], "ζ = 1/8*": [40, 43, 69, 94, 102, 106, 140, 145, 160], "ζ = 1/4": [61, 74, 87, 89, 113, 126, 150, 152, 156], "ζ = 3/8*": [84, 88, 88, 105, 129, 139, 147, 158, 160], "ζ = 1/2": [92, 93, 96, 123, 132, 136, 137, 158, 164]}, "(0, 0, ζ)": {"ζ = 0": [0, 0, 0, 106, 106, 115, 134, 134, 162], "ζ = 1/4*": [17, 17, 24, 104, 104, 113, 135, 135, 161], "ζ = 1/2": [34, 34, 47, 97, 97, 107, 136, 136, 161], "ζ = 3/4*": [50, 50, 68, 88, 88, 99, 138, 138, 160], "ζ = 1": [58, 58, 81, 82, 82, 90, 138, 138, 160]}}, "density_of_states": {"bin_width_cm-1": 10, "percent_of_modes": [0, 0, 0, 1, 2, 4, 5, 5, 12, 11, 10, 6, 7, 10, 6, 13, 7]}, "mean_frequency_cm-1": 112, "mean_frequency_by_element_cm-1": {"Hf": 121, "Ag": 94}, "debye_temperature_of_the_mean_frequency_K": 214, "widest_gap_cm-1": 0, "zero_point_energy_meV_per_atom": 20.8, "vibrational_free_energy_meV_per_atom": {"50 K": 20, "100 K": 14, "200 K": -13, "298 K": -51, "600 K": -213, "1000 K": -487}, "vibrational_entropy_J_per_K_mol_atoms": {"50 K": 6.0, "100 K": 17.3, "200 K": 32.6, "298 K": 42.1, "600 K": 59.3, "1000 K": 72.0}, "isochoric_heat_capacity_J_per_K_mol_atoms": {"50 K": 11.7, "100 K": 20.0, "200 K": 23.5, "298 K": 24.3, "600 K": 24.8, "1000 K": 24.9}, "isochoric_specific_heat_at_298_K_J_per_g_K": 0.157, "mean_on_site_force_constant_N_per_m": {"Hf": 166, "Ag": 59}, "rms_displacement_along_one_axis_at_298_K_Å": {"Hf": 0.069, "Ag": 0.099}, "rms_displacement_along_one_axis_at_0_K_Å": {"Hf": 0.03, "Ag": 0.042}, "rms_displacement_by_axis_at_298_K_Å": {"Hf": {"c": 0.075, "perpendicular to c": 0.066}, "Ag": {"c": 0.1, "perpendicular to c": 0.099}}}, "structure": {"cell": {"a": 3.206, "c": 11.943}, "sites": [["Hf", "4e", 0, 0, 0.3353], ["Ag", "2a", 0, 0, 0]], "relaxed_in": "r²SCAN", "starting_structure": "a calculated one from the Materials Project"}, "ground_state": {"method": "r²SCAN", "program": "dft", "energy_above_hull_meV_per_atom": 0, "magnetic_order": "none"}, "notes_on_the_results": {"notes": ["The zone's boundary is listed only where a wave doubles the cell. The softest mode there has 51% of its kinetic energy on Ag and 49% on Hf. Ag moves furthest.", "The spectrum has no gap wider than 6 cm⁻¹."]}, "run_times": {"this_property": ["r²SCAN single point (3 atoms, 4,096 k-points): 28 s on 4 vCPUs (AMD EPYC).", "r²SCAN single point, 35 runs: from 52 s (3 atoms, 4,096 k-points) to 3.3 min (12 atoms, 1,024 k-points) on 16 vCPUs (AMD EPYC), summing to 77 min.", "phonopy, phonon spectrum and thermal properties from given force constants (3 atoms): 1 s on 4 vCPUs (AMD EPYC).", "phonopy, phonon density of states from given force constants (3 atoms): 2 s on 4 vCPUs (AMD EPYC).", "phonopy, phonon dispersion from given force constants (3 atoms): 1 s on 4 vCPUs (AMD EPYC).", "Together these used 21 vCPU-hours."]}}